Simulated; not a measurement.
{"step": "SiFI2* → SiI2* + F*", "face": "MnP-type RhSi(011)", "about": "Part of a network of reactions for the thermal atomic layer deposition of RhSi on itself. The slab was cut from the crystal at rev-vdW-DF2's lattice (a = 5.570, b = 3.107, c = 6.393 Å), and is 7.0 Å thick, with its lowest 50% of atoms held and Si outermost. In rev-vdW-DF2 it had the lowest surface energy of 38 endings of 9 low-index faces that aren't polar, each in its smallest cell, at chemical potentials midway between those of the film's equilibria with its two neighbouring solids. In rev-vdW-DF2's tests of this slab with Cl, CO and an adatom, a finer k-mesh than the energies' moved an energy of adsorption by up to 0.02 eV (1.2%), and more held layers by 0.05 eV (3.8%), where the percentages are of those energies' mean size. The film is taken to be this form of the crystal, though it may grow in another, or be amorphous.", "method": "Plane-wave PAW DFT in our DFT code. rev-vdW-DF2 made the structures and vibrations, from starts that learned potentials proposed, and r²SCAN+rVV10, optB88-vdW and RPBE are single points on those structures. optB88-vdW is close kin to rev-vdW-DF2, so their agreement shows little, and RPBE has no dispersion, so it binds large fragments too weakly. A star marks what is adsorbed. Each fragment is alone in its cell on a clean face, where a film that grows is crowded and rough. Energies are electronic, with no zero-point energy unless they say so. The slab is Rh48Si48, with its lowest 48 atoms held, in a cell of 1.58 nm² by 22.5 Å, with a dipole correction. Its k-mesh is 2×2 shifted for structures and 2×2 shifted for energies, which are extrapolated from a Gaussian smearing of 0.2 eV. Each energy had a search for lower electronic states. rev-vdW-DF2's also tested for a magnet, and the other methods have spin only where it found one. Wavenumbers are with the slab held still, so by the reduced mass the stretch of a bond to one of its atoms is too low, by up to about half where that atom is much the lighter. Reactants and products are each at their lowest found, and apart, from runs that aren't among those timed here. Atoms count as bonded within 1.22 times the sum of their covalent radii plus 0.1 Å, and hollows of different stacking aren't told apart.", "search": "The learned potential PET-MAD began 18 scans and 40 guesses with the bonds half made, and refined the lowest, which it also tried at 24 other places. Another learned potential climbed from 32 copies of the lowest tops. DFT tried 3 of the lowest paths, and a lower one may exist. Moves between sites and conformers are taken to be faster than the step. One calculator jumped between all these structures, which is the likely cause of any warning on its trajectory's energy.", "known_errors": ["Against 15 barriers of small molecules on Ru, Rh, Ir and NiAl, derived from measurements (three are those of functionals that match molecular beams, one of them RPBE), the mean absolute error was 0.41 eV (46% of the mean size) in rev-vdW-DF2, 0.50 (55%) in r²SCAN+rVV10, 0.35 (39%) in optB88-vdW and 0.16 (18%) in RPBE. On average rev-vdW-DF2 put the 7 from the gas 0.56 eV (77%) too low, the 5 splittings on the surface 0.29 eV (31%) too low and the 3 recombinations 0.28 eV (22%) too high. In rev-vdW-DF2, 29 differences between them of over 0.2 eV (0.87 on average) were 58% off, and 86% had the right sign. So rev-vdW-DF2 missed our pass mark (0.2 eV and 25%, with differences under 50% off and 85% right in sign). RPBE met it. Trends between faces are barely tested. No measured case had a halogen, a precursor or a large ligand, or was on Mo or a silicide.", "A random 162 steps were searched again on PET-MAD alone, about three times as hard and from another seed. In rev-vdW-DF2 its top was over 0.1 eV lower (about 14% of a typical barrier) in 24, and that much higher in 11. Only 10 of the lower ones were converged saddles that lead to the products, and those were at most 0.5 eV lower.", "As a test of the program alone, VASP made r²SCAN+rVV10 single points on the same structures for 1099 steps of smaller fragments without spin. Its barriers differed from our DFT code's by a mean 0.004 eV (0.6% of their mean size), and by at most 0.03."], "outcome": "The top is a saddle that was converged on DFT's forces, with a negative curvature along its mode. DFT relaxations from its two sides gave the structures before and after it. Those could stop at 0.05 eV/Å, so either may be a shelf and no true minimum.", "reaction_energy_eV": {"rev-vdW-DF2": -0.51, "r²SCAN+rVV10": -0.53, "optB88-vdW": -0.49, "RPBE": -0.42, "range": "0.11 eV, 23% of their mean size (0.04 eV without RPBE)", "signs": "agree"}, "in_rev-vdW-DF2": {"apart": {"SiFI2*": "Si to 1 Rh; I to 1 Si (×2)", "F*": "F to 1 Si", "SiI2*": "I to 1 Rh; Si to 2 Rh; I to 1 Si"}, "along_the_path": {"before": {"eV_against_the_top_on_the_structures_mesh": -0.4, "parting_F1–Si2_Å": 1.63, "bonded": "Si to 1 Rh; I to 1 Si (×2)"}, "top": {"eV_against_the_top_on_the_structures_mesh": 0.0, "parting_F1–Si2_Å": 2.05, "bonded": "F to 1 Si; Si to 1 Rh and 1 Si; I to 1 Si"}, "after": {"eV_against_the_top_on_the_structures_mesh": -1.15, "parting_F1–Si2_Å": 4.13, "bonded": "F to 1 Si; Si to 2 Rh; I to 1 Si"}}, "at_the_top": {"bonds_to_the_slab_Å": {"F1–Si(s)": [1.8], "Si2–Rh(s)": [2.26], "Si2–Si(s)": [2.8], "I4–Si(s)": [3.04]}, "own_bonds_Å": {"F1–Si2": 2.05, "Si2–I3": 2.49, "Si2–I4": 2.56}, "bader_charge_e": -0.33, "bader_charges_e": {"F1": -0.89, "Si2": 1.29, "I3": -0.39, "I4": -0.35}, "work_function_eV": {"clean": 4.84, "with_it": 4.8}, "d_band_centre_of_the_bonded_atoms_when_clean_eV": -2.07, "largest_move_of_a_slab_atom_Å": 0.18, "wavenumbers_cm-1": "131i 19 28 34 55 65 106 164 183 307 407 437", "structure_Å": "F1 0.00 0.00 1.94; Si2 -1.03 1.75 1.65; I3 -2.94 1.26 3.17; I4 0.67 3.12 2.99; Si(s) 0.16 -0.31 0.17; Rh(s) -0.64 1.85 -0.57; Si(s) 1.45 3.06 0.06"}}, "run_times": ["a search for a fragment's poses with the learned potential PET-MAD (100 atoms): 668 s on 16 vCPUs (Intel Xeon).", "a search for a step's saddles with the learned potential PET-MAD (100 atoms): 1,259 s on 16 vCPUs (Intel Xeon).", "rev-vdW-DF2 search for a saddle and its ends in our DFT code, with the learned potential PET-MAD choosing the steps, 2 runs (100 atoms): 1,215 to 2,542 s each on 16 vCPUs (Intel Xeon).", "rev-vdW-DF2 relaxation of a slab in our DFT code (96 atoms): 34 s on 16 vCPUs (AMD EPYC).", "rev-vdW-DF2 single point on a slab in our DFT code, with a search for lower electronic states, 3 runs (96 to 100 atoms): 20 to 257 s each on 16 vCPUs (AMD EPYC).", "r²SCAN+rVV10 single point on a slab in our DFT code, with a search for lower electronic states, 2 runs (96 to 100 atoms): 98 to 475 s each on 16 vCPUs (AMD EPYC, Intel Xeon).", "optB88-vdW single point on a slab in our DFT code, with a search for lower electronic states, 2 runs (96 to 100 atoms): 34 to 52 s each on 16 vCPUs (AMD EPYC, Intel Xeon).", "RPBE single point on a slab in our DFT code, with a search for lower electronic states, 2 runs (96 to 100 atoms): 19 to 25 s each on 16 vCPUs (AMD EPYC).", "searches for saddles and their ends with a learned potential, and not DFT (100 atoms): 12 s on one shared H100.", "rev-vdW-DF2 force constants of an adsorbate by finite differences in our DFT code (100 atoms): 588 s on 16 vCPUs (Intel Xeon)."]}